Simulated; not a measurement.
{"fragment": "CCN", "formula": "C2N", "face": "CoSi₂(111)", "about": "Part of a survey of atoms and small clusters of C, B, Si and P, some with N or O, which a precursor or co-reactant might leave in the thermal atomic layer deposition of CoSi2 on itself. The slab was cut from the crystal at rev-vdW-DF2's lattice (a = 5.349 Å), and is 10.7 Å thick, with its lowest 50% of atoms held and Si outermost. In rev-vdW-DF2 it had the lowest surface energy of 18 endings of 9 low-index faces that aren't polar, each in its smallest cell, at chemical potentials midway between those of the film's equilibria with its two neighbouring solids. In rev-vdW-DF2's tests of this slab with Cl, CO and an adatom, a finer k-mesh than the energies' moved an energy of adsorption by up to 0.02 eV (1.6%), a wider cell (where the site was the same) by 0.01 eV (1.2%), and more held layers by 0.09 eV (7.5%), where the percentages are of those energies' mean size.", "method": "Plane-wave PAW DFT. rev-vdW-DF2 made the structures and vibrations, from starts that learned potentials proposed, and r²SCAN+rVV10, optB88-vdW and RPBE are single points on those structures. optB88-vdW is close kin to rev-vdW-DF2, so their agreement shows little, and RPBE has no dispersion, so it binds large fragments too weakly. A star marks what is adsorbed. Each fragment is alone in its cell on a clean face, where a film that grows is crowded and rough. Energies are electronic, with no zero-point energy unless they say so. The slab is Co36Si72, with its lowest 54 atoms held, in a cell of 1.12 nm² by 25 Å, with a dipole correction. Its k-mesh is 2×2 shifted for structures and 3×3 shifted for energies, which are extrapolated from a Gaussian smearing of 0.2 eV. Each energy had a search for lower electronic states. rev-vdW-DF2's also tested for a magnet, and the other methods have spin only where it found one. Free molecules and solids were relaxed in rev-vdW-DF2 too, in cells and meshes of their own, and each method has one cutoff for them and the slab. Atoms count as bonded within 1.22 times the sum of their covalent radii plus 0.1 Å, and hollows of different stacking aren't told apart. Wavenumbers are with the slab held still, so by the reduced mass the stretch of a bond to one of its atoms is too low, by up to about half where that atom is much the lighter.", "search": "The learned potential PET-MAD relaxed 112 starts, which were made by docking it at random sites. It then tried 64 changes to the lowest. Another learned potential relaxed 144 more starts. DFT relaxed 5 of the proposed structures.", "known_errors": ["Against 9 binding energies of H, O and small molecules on Ru, Rh and Ir, derived from measurements, the mean absolute error was 0.33 eV (29% of the mean size) in rev-vdW-DF2, 0.49 (43%) in r²SCAN+rVV10, 0.33 (29%) in optB88-vdW and 0.29 (25%) in RPBE. In rev-vdW-DF2, all of them were too strong. RPBE's error is mostly that of NH₃ and two alkanes, which it binds too weakly or not at all. In rev-vdW-DF2, 7 differences between them of over 0.2 eV (0.61 on average) were 25% off, and 100% had the right sign. So rev-vdW-DF2 missed our pass mark (0.2 eV and 25%, with differences under 50% off and 85% right in sign). Trends between faces are barely tested. No measured case had a halogen, a precursor or a large ligand, or was on Mo or a compound.", "No measured case had B, Si, P, a bare cluster or a C–C scission, and the error in an energy of formation grows with each atom.", "A random 75 early fragments were searched again, about three times as hard and from another seed. In rev-vdW-DF2 that found a state over 0.1 eV lower (3% of a mean formation energy) in 6 of them, by at most 0.8 eV. The larger ones among them had had about 50 to 65 starts on PET-MAD, where later ones have 112."], "first_starts_that_became_something_else_on_PET-MAD": {"cyclo[CCN]*": 6}, "formation_energy_eV": {"reaction": "2 CH4(g) + NH3(g) → CCN* + 5.5 H2(g)", "rev-vdW-DF2": 4.57, "r²SCAN+rVV10": 5.04, "optB88-vdW": 4.46, "RPBE": 5.26, "range": "0.80 eV, 17% of their mean size (0.58 eV without RPBE)", "signs": "agree"}, "in_rev-vdW-DF2": {"bonded": "C to 1 Co and 2 Si; C to 1 Si; N to 1 Si", "bonds_to_the_slab_Å": {"C1–Si(s)": [2.0, 2.0], "C1–Co(s)": [2.04], "C2–Si(s)": [2.26], "N3–Si(s)": [1.85]}, "own_bonds_Å": {"C1–C2": 1.35, "C2–N3": 1.23}, "bader_charge_e": -1.9, "bader_charges_e": {"C1": -1.02, "C2": 0.54, "N3": -1.43}, "work_function_eV": {"clean": 5.15, "with_it": 5.27}, "d_band_centre_of_the_bonded_atoms_when_clean_eV": -1.26, "largest_move_of_a_slab_atom_Å": 0.29, "poses_and_their_eV_above_it_on_the_structures_mesh": [["C to 1 Co and 2 Si; C to 1 Si; N to 1 Si", 0.0], ["C to 1 Co and 1 Si; C to 1 Si; N to 1 Si", 0.21], ["C to 2 Co and 2 Si; C to 1 Co and 1 Si; N to 1 Co and 1 Si", 0.23], ["C to 1 Co and 1 Si; N to 1 Si", 0.51], ["C to 1 Co and 1 Si; C to 1 Si; N to 1 Co and 1 Si", 0.6]], "structure_Å": "C1 0.00 0.00 1.07; C2 1.11 -0.64 1.52; N3 2.14 -1.24 1.81; Co(s) 0.62 -0.36 -0.84; Si(s) -1.33 -1.22 0.22; Si(s) 0.39 1.76 0.22; Si(s) 2.57 -1.48 0.02"}, "run_times": ["a search for a fragment's poses with the learned potential PET-MAD (111 atoms): 625 s on 16 vCPUs (AMD EPYC).", "relaxations with a learned potential, and not DFT (111 atoms): 14 s on one shared H100.", "rev-vdW-DF2 relaxation of a slab, 6 runs (108 to 111 atoms): 32 to 217 s each on 16 vCPUs (AMD EPYC, Intel Xeon).", "rev-vdW-DF2 single point on a slab, with a search for lower electronic states, 3 runs (108 to 111 atoms): 21 to 388 s each on 16 vCPUs (AMD EPYC).", "r²SCAN+rVV10 single point on a slab, with a search for lower electronic states, 2 runs (108 to 111 atoms): 125 to 135 s each on 16 vCPUs (AMD EPYC).", "optB88-vdW single point on a slab, with a search for lower electronic states, 2 runs (108 to 111 atoms): 38 to 169 s each on 16 vCPUs (AMD EPYC, Intel Xeon).", "RPBE single point on a slab, with a search for lower electronic states, 2 runs (108 to 111 atoms): 31 to 67 s each on 16 vCPUs (AMD EPYC, Intel Xeon).", "rev-vdW-DF2 force constants of an adsorbate by finite differences in the DFT code (111 atoms): 652 s on 16 vCPUs (Intel Xeon)."]}